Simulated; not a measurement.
{"title": "The binding of Mo–Ti pairs in Cu", "host": {"structure": "face-centred cubic", "space_group": "Fm-3m (225)", "sites_in_the_supercell": 108, "its_shortest_side_Å": 10.7}, "method": "Plane-wave PAW DFT in VASP 6.6.1, at 0 K and with no zero-point energy, in one periodic supercell of the ideal crystal. The learned potential PET-MAD proposed starts, and r²SCAN relaxed them. PBEsol and RPBE are single points on those structures, scaled to each one's own volume, and might themselves prefer others. All three share r²SCAN's corrections for a denser k-mesh and for elastic images. Relaxations were at a fixed lattice, at 420 eV on a 2×2×2 shifted mesh. The pairs' began shaken, and any symmetry that they nearly ended with was then made exact. The guests' values are from final single points at 500 eV, on a 4×4×4 shifted mesh, with Gaussian smearing of 0.2 eV extrapolated to none. The denser mesh is 6×6×6 shifted, with r²SCAN's density held, so VASP warns of its stress and forces, which aren't used. The potential relaxed 16 placings of the pair, and r²SCAN 3 of those: the nearest few, and the potential's lowest. So a lower form, or a bound one further apart, can have been missed. Alone, Mo and Ti were relaxed with spin. No lone moment over 0.15 μB lasted, so the pairs were first relaxed without spin, and their final points started with moments of one sign. A run with spin began with a few cycles of PBEsol+U, which aren't meant to converge, so that its moments started full. No value has a U.", "definitions": "A binding energy is the total energy of the two lone guests' cells, less that of the pair's cell and the perfect one, so it's positive where they attract. It's corrected for each cell's elastic energy with its periodic images, by point dipoles in an anisotropic continuum, from r²SCAN's stresses and stiffness in all three methods. Each guest is on the site that r²SCAN found lowest for it alone, of those listed as tried, and may shift in a pair. Only the lowest place of each sort is given, and another, such as a second kind of void, can lie within 0.03 eV. The host lacks only the atoms that the guests replace. No further vacancy, antisite or third guest takes part, and nothing precipitates, though any of those may lie far lower. Spins are collinear, with no spin–orbit coupling. A relaxation volume is that by which the free crystal would swell, and a moment is that in the atom's own sphere. A guest's neighbours are the host's atoms up to 0.35 Å beyond its nearest. A lone guest's offset of under 0.1 Å from its site may only be left from a shaken start.", "lab_check": "Pairs of two substitutional guests narrowly missed one of our marks against measurements. For five first-neighbour pairs of In in Cu and Ag, measured by perturbed angular correlation (tabulated by Baumvol et al., Phys. Rev. B 22, 5115), r²SCAN's mean error is 0.032 eV, or 29% of their mean binding, where the mark was 30%. But its mean error in their differences is 78% of the mean difference, where the mark was 70%. The sign is right in those five, and in five of six others of In in Ag (measured by Sternik and Królas). The sixth, In–Mn, attracts in the lab, while r²SCAN finds next to no binding. No other host, and no non-metal guest, was checked.", "known_errors": "The cell's size is probably the largest error. Going from 108 to 256 atoms moved r²SCAN's binding energy of the closest pair by 0.004 eV (2%) for Al–Al in Cu and 0.005 (10%) for Cu–Cu in Al, but by 0.08 (48%) for Ti–O in Al, whose greatest fell by 0.06 (60%). So one of under about 0.1 eV may be the cell's, even where the methods agree. Relaxing at the coarser settings can leave 0.02 eV, which is 20% of a weak binding of 0.1 eV. In five cases, denser meshes moved r²SCAN's by up to 0.024 eV (at most 14% of a case's largest), and the other two methods', with the shared correction, by up to 0.04 (at most 42%). In two, a higher cutoff with harder datasets moved them by up to 0.008 eV (5%). Those tests moved a lone guest's relaxation volume by up to 1.3 Å³ (20%). A harder search with the same potential, from another seed, found no lower pair in 6 of 6 cases. All these tests were in Al or Cu, but for one of the self-consistent mesh in Mo. Halving the smearing moves a binding energy by 0.005 eV on average (5% of a weak one), and by up to 0.025. No second code has repeated these values.", "host's_volume_per_atom_Å³": {"r²SCAN": 11.39, "PBEsol": 11.31, "RPBE": 12.41}, "lone_guests_in_r²SCAN": {"Mo": {"site": "in place of Cu", "neighbours_Å": "12 Cu at 2.57", "off_its_site_Å": 0.0, "Bader_charge": 0.54, "moment_μB": 0.01, "relaxation_volume_Å³": 5.7, "principal_elastic_dipoles_eV": [5.8, 5.8, 5.8]}, "Ti": {"site": "in place of Cu", "neighbours_Å": "12 Cu at 2.57", "off_its_site_Å": 0.0, "Bader_charge": 1.39, "moment_μB": 0.0, "relaxation_volume_Å³": 5.2, "principal_elastic_dipoles_eV": [5.3, 5.3, 5.3]}}, "pairs": [{"distance_Å": 2.49, "binding_energy_eV": {"r²SCAN": 0.472, "PBEsol": 0.442, "RPBE": 0.517}, "of_which_the_corrections_eV": {"for_images": 0.015, "to_the_densest_mesh": 0.0}, "r²SCAN": {"their_sites'_distance_Å": 2.53, "shared_neighbours": 4, "change_in_relaxation_volume_Å³": 0.2, "host's_largest_move_Å": 0.1, "Mo": {"neighbours_Å": "2 Cu at 2.57, 1 Cu at 2.59, 4 Cu at 2.60, 4 Cu at 2.61", "off_its_site_Å": 0.01, "Bader_charge": 0.34, "moment_μB": 0.0}, "Ti": {"neighbours_Å": "2 Cu at 2.57, 9 Cu at 2.60", "off_its_site_Å": 0.03, "Bader_charge": 1.31, "moment_μB": 0.0}}}, {"distance_Å": 3.6, "binding_energy_eV": {"r²SCAN": 0.124, "PBEsol": 0.107, "RPBE": 0.143}, "of_which_the_corrections_eV": {"for_images": 0.011, "to_the_densest_mesh": -0.011}, "r²SCAN": {"their_sites'_distance_Å": 3.57, "shared_neighbours": 4, "change_in_relaxation_volume_Å³": 0.1, "host's_largest_move_Å": 0.06, "Mo": {"neighbours_Å": "4 Cu at 2.57, 8 Cu at 2.58", "off_its_site_Å": 0.01, "Bader_charge": 0.56, "moment_μB": 0.01}, "Ti": {"neighbours_Å": "4 Cu at 2.56, 8 Cu at 2.58", "off_its_site_Å": 0.01, "Bader_charge": 1.41, "moment_μB": 0.0}}}, {"distance_Å": 4.41, "binding_energy_eV": {"r²SCAN": 0.178, "PBEsol": 0.177, "RPBE": 0.183}, "of_which_the_corrections_eV": {"for_images": 0.012, "to_the_densest_mesh": -0.001}, "r²SCAN": {"their_sites'_distance_Å": 4.37, "shared_neighbours": 2, "change_in_relaxation_volume_Å³": -0.2, "host's_largest_move_Å": 0.06, "Mo": {"neighbours_Å": "2 Cu at 2.56, 5 Cu at 2.57, 5 Cu at 2.58", "off_its_site_Å": 0.01, "Bader_charge": 0.55, "moment_μB": 0.01}, "Ti": {"neighbours_Å": "5 Cu at 2.56, 6 Cu at 2.57, 1 Cu at 2.59", "off_its_site_Å": 0.02, "Bader_charge": 1.38, "moment_μB": 0.0}}}], "greatest_binding_energy_of_these_eV": {"r²SCAN": 0.472, "PBEsol": 0.442, "RPBE": 0.517}, "the_methods'_agreement": {"the_closest_form": "attracts in r²SCAN, PBEsol and RPBE", "each_method's_lowest_form": "attracts in r²SCAN, PBEsol and RPBE", "methods_that_prefer_another_form_than_r²SCAN's_by_over_0.02_eV": "none"}, "pairing_constant": {"about": "The number of pairs over the product of the lone guests' numbers, all three counted per host atom, in a dilute solution at equilibrium. It's summed over the listed forms that bind, each by its number of orientations, and has no vibrational or magnetic entropy, so it's good only to an order of magnitude at best. It's less sure where a lone guest rattles on its site, as F does in Cu, whose 24 orientations could as well count as one. The guests may not move fast enough to reach it.", "log10_at_100_°C": {"r²SCAN": 7.5, "PBEsol": 7.0, "RPBE": 8.1}, "log10_at_400_°C": {"r²SCAN": 4.6, "PBEsol": 4.4, "RPBE": 5.0}}, "atoms_near_r²SCAN's_lowest_pair_Å": "Mo 0.00 0.00 0.00; Ti 1.76 -1.76 0.00; Cu 1.81 1.82 0.00; Cu -1.82 -1.81 0.00; Cu 3.59 0.05 0.00; Cu -0.05 -3.59 0.00; Cu -1.83 1.83 0.00; Cu -1.84 0.01 1.83; Cu -0.01 1.84 1.83; Cu -1.84 0.01 -1.83; Cu -0.01 1.84 -1.83; Cu 1.78 -3.60 1.83; Cu 1.78 -3.60 -1.83; Cu 3.60 -1.78 1.83; Cu 3.60 -1.78 -1.83; Cu 3.60 -3.60 0.00; Cu 1.82 0.05 1.87; Cu 1.82 0.05 -1.87; Cu -0.05 -1.82 1.87; Cu -0.05 -1.82 -1.87", "doubts": ["Some of these results are doubtful; see the notes after them."], "notes_on_the_results": {"doubts": ["r²SCAN's binding energy is still +0.18 eV in the farthest form, so further shells, and the guests' periodic images, may matter too."]}, "run_times": ["a reference's energy against its size, by r²SCAN in VASP (1 atoms): 138 s on 32 vCPUs (AMD EPYC).", "a reference's energy against its size, by PBEsol in VASP (1 atoms): 50 s on 32 vCPUs (AMD EPYC).", "a reference's energy against its size, by RPBE in VASP (1 atoms): 55 s on 32 vCPUs (AMD EPYC).", "a relaxation by r²SCAN at the quick settings, in VASP, 6 runs (108 atoms): 539 to 3,181 s each on 32 vCPUs (AMD EPYC).", "the strained host, for its stiffness, by r²SCAN in VASP, 6 runs (1 atoms): 391 to 592 s each on 32 vCPUs (AMD EPYC).", "tests of the perfect cell for a distortion and a moment, by r²SCAN in VASP (108 atoms): 4,659 s on 32 vCPUs (AMD EPYC).", "a single point by r²SCAN at the final settings, and on a denser mesh with its density held, in VASP, 6 runs (108 atoms): 1,331 to 26,309 s each on 32 vCPUs (AMD EPYC, Intel Xeon).", "a search with the learned potential PET-MAD, 3 runs: 37 to 57 s each on 8 vCPUs (AMD EPYC, Intel Xeon).", "a single point by PBEsol at the final settings, in VASP, 6 runs (108 atoms): 366 to 2,908 s each on 32 vCPUs (AMD EPYC, Intel Xeon).", "a single point by RPBE at the final settings, in VASP, 6 runs (108 atoms): 449 to 2,832 s each on 32 vCPUs (AMD EPYC, Intel Xeon)."]}